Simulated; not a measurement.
{"formula": "Ti2VSbN", "space_group": "Cmcm", "property": "orbital make-up of the electronic states", "method": {"name": "r²SCAN, with Löwdin's projections of the states", "program": "our DFT code", "known_error": "In our tests on 61 crystals, our DFT code and VASP agreed within 0.05 eV on a centre and 1 point on a share nine times in ten, but another choice of orbitals often changes a share by 10 to 60% of itself, and typically moves a centre by 0.1 eV, or by 0.3 for an early metal's d and 0.7 for a metal's p."}, "notes": ["Our DFT code projects the states on free atoms' orbitals, made orthogonal by Löwdin's method, and our own script averages over energy, so counts and shares are approximate.", "A shell's centre is the mean energy of the middle 80% of its filled states, over all its element's atoms, and its marks are the means around their 10% and 90% points. Its count includes its share of the bonds, so a formally empty shell has one too.", "What a shell has below the lowest energy that is counted, as in the 2s bands of N, O and F, is left out, so its count can be short.", "Energies are from the Fermi level, and states are counted down to −12 eV, or −17 for Sb 5s. A shell may have gaps between its marks, so its centre is a mean and needn't be a level. Weight in a distant band can pull a mark far out, and the centre too.", "Densities of states are of both spins, and are converged to about 5%, except beside narrow peaks and in dips. Those at the Fermi level are averaged over about 0.1 eV, so beside a steep edge they take in its tail.", "The rest of the states lies in shells that aren't named, such as most elements' outer s, or in no orbital, as between the atoms. Most metals' empty p shells aren't projected on, so their neighbours' counts and shares take in part of that weight.", "These states are calculated without spin–orbit coupling, which would split Sb 5p.", "The remaining notes are on the crystal's structure and ground state.", "r²SCAN can give a metal moments that are too large, or that the real one lacks, and can choose the wrong order."], "values": {"filled_shells": {"Ti 3d": {"electrons_per_atom": 2.9, "centre_eV": -2.28, "lower_mark_eV": -6.0, "upper_mark_eV": -0.4}, "V 3d": {"electrons_per_atom": 3.8, "centre_eV": -1.91, "lower_mark_eV": -5.5, "upper_mark_eV": -0.4}, "Sb 5s": {"electrons_per_atom": 1.6, "centre_eV": -10.71, "lower_mark_eV": -12.1, "upper_mark_eV": -6.6}, "Sb 5p": {"electrons_per_atom": 3.7, "centre_eV": -4.21, "lower_mark_eV": -6.6, "upper_mark_eV": -2.1}, "N 2p": {"electrons_per_atom": 4.2, "centre_eV": -5.72, "lower_mark_eV": -6.7, "upper_mark_eV": -4.4}}, "states_at_the_fermi_level_per_eV_per_atom": 0.55, "mean_states_per_eV_per_atom_in_ranges_from_the_fermi_level": {"−1.5 to 0 eV": 0.66, "−0.3 to 0 eV": 0.58, "0 to 0.3 eV": 0.65, "0 to 1.5 eV": 0.83}, "shares_at_the_fermi_level_percent": {"Ti 3d": 52, "V 3d": 36, "Sb 5p": 4, "N 2p": 1, "the rest": 5}, "states_at_the_fermi_level_per_eV_per_atom_of_its_element": {"Ti 3d": 0.72, "V 3d": 1.0, "Sb 5s": 0.014, "Sb 5p": 0.12, "N 2p": 0.039}}, "structure": {"cell": {"a": 3.103, "b": 11.877, "c": 7.899}, "sites": [["Ti", "8f", 0, 0.3879, 0.0551], ["V", "4c", 0, 0.0374, 0.25], ["Sb", "4c", 0, 0.7337, 0.25], ["N", "4a", 0, 0, 0]], "relaxed_in": "r²SCAN", "starting_structure": "a calculated one, made by putting other elements into a structure from the Materials Project or the Crystallography Open Database and relaxing it with the learned potential PET-OMat"}, "ground_state": {"method": "r²SCAN", "program": "our DFT code", "energy_above_hull_meV_per_atom": 80, "magnetic_order": "antiferromagnetic"}, "notes_on_the_results": {"notes": ["Within 1.5 eV of the Fermi level the density of states, per eV and atom and averaged over about 0.1 eV, is highest (1.02) at the upper end of that range. Within 1.5 eV of the Fermi level it is lowest (0.54) at −0.05 eV."]}, "run_times": {"this_property": ["Our DFT code, r²SCAN single point with density of states (20 atoms, 180 k-points, 1,089-point k-mesh for the density of states, spin-polarised): 2.0 min on 16 vCPUs (AMD EPYC)."]}}